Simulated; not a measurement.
{"formula": "Ni3Sn", "space_group": "Pm-3m", "property": "relaxed structure and formation energy", "method": {"name": "r²SCAN", "program": "dft", "known_error": "On alloys and other crystals with few anions or none in our tests, it missed measured formation enthalpies by 0.05 eV per atom and volumes by 1.5% on average."}, "notes": ["A learned potential took the relaxation's first steps, and DFT finished it. No distortion of lower symmetry was looked for, except any that an order of spins or orbitals brings, so the crystal may be unstable against one.", "The values with spin–orbit coupling rest on a further run, with no atom moved. All the others leave it out.", "The hull is built from a list of measured and predicted phases of these elements, in the same method. Most of those were relaxed by a learned potential and then loosely by DFT, which in a few left the potential's cell as it was.", "In our tests the cohesive energies of 22 transition metals missed by 0.4 eV per atom on average, and a compound carries its elements' errors in proportion.", "The states at the Fermi level are averaged over about 0.1 eV.", "The formation energy is relative to ferromagnetic fcc Ni and grey Sn.", "r²SCAN puts grey tin, the reference for Sn, about 0.1 eV per atom too far below white tin, the metal (against the real difference in Mehl et al., arXiv:2010.07168). So a metal's formation energy can be about 0.1 eV too high for each Sn atom, as our fit to measured intermetallics also finds, with a wide scatter. That changes its energy above the hull only where elemental Sn is a competing phase."], "values": {"formation_energy_eV_per_atom": -0.129, "energy_above_hull_meV_per_atom": 6, "cohesive_energy_eV_per_atom": 4.43, "band_gap_eV": 0.0, "states_at_fermi_level_per_eV_per_atom": 0.53, "unenhanced_sommerfeld_coefficient_mJ_per_K2_per_mol_of_atoms": 1.26, "density_g_per_cm3": 9.76, "volume_Å3_per_atom": 12.54, "magnetic_order": "none", "formation_energy_with_spin_orbit_eV_per_atom": -0.128, "band_gap_with_spin_orbit_eV": 0.0, "states_at_fermi_level_with_spin_orbit_per_eV_per_atom": 0.57, "dimensions_of_bonding": 3, "is_polar": false, "nearest_neighbours_Å": {"Ni–Ni": 2.61, "Ni–Sn": 2.61}, "neighbours": {"Ni": "8 Ni at 2.61 Å and 4 Sn at 2.61 Å [cuboctahedron]", "Sn": "12 Ni at 2.61 Å [cuboctahedron]"}, "shortest_distances_of_other_pairs_Å": {"Sn–Sn": 3.69}, "lowest_mixture_of_other_formulas": [{"formula": "Ni3Sn2", "space_group": "Pnma", "share_of_atoms": 0.625, "formation_energy_eV_per_atom": -0.215, "structure_is_from": "the Materials Project"}, {"formula": "Ni", "share_of_atoms": 0.375}], "energy_above_that_mixture_meV_per_atom": 6}, "measured": ["Measured at an unlisted temperature: a = 3.735 Å (Rowe et al., The Canadian Mineralogist, 2011; COD 9014799). The relaxed volume is 3.7% smaller.", "Measured on Ni3Sn (P63/mmc): Sommerfeld coefficient 2.25 mJ/(K² mol of atoms) (from the heat capacity, on a polycrystal).", "Measured on Ni3Sn (P63/mmc): band gap 0 eV (a metal, no gap).", "Measured on Ni3Sn (P63/mmc): band gap 0 eV (metallic, no gap).", "Measured on Ni3Sn (LT, P63/mmc): formation enthalpy -99.6 kJ/mol, or -0.258 eV/atom (298 K, nominal composition Ni0.74Sn0.26, tin solution calorimetry).", "Measured on Ni3Sn (LT, P63/mmc): formation enthalpy -99.6 kJ/mol (298 K, nominal composition Ni0.74Sn0.26, tin solution calorimetry).", "Measured on Ni3Sn (P63/mmc): formation enthalpy -93.8 kJ/mol.", "Measured: volume 13.03 Å³/atom (diffraction)."], "structure": {"cell": {"a": 3.688}, "sites": [["Ni", "3c", 0, 0.5, 0.5], ["Sn", "1a", 0, 0, 0]], "relaxed_in": "r²SCAN", "before_relaxation": {"source": "a measured one from the Crystallography Open Database", "space_group": "Pm-3m", "cell": {"a": 3.735}, "sites": [["Ni", "3c", 0, 0.5, 0.5], ["Sn", "1a", 0, 0, 0]]}}, "notes_on_the_results": {"notes": ["Another structure of this formula, a measured one (COD 1534846) in space group P6_3/mmc, lies 2 meV per atom above the crystal, which counts as a tie, and has nearly the same volume.", "The relaxed crystal is itself among the listed phases, one from the Materials Project, and the Materials Project or the COD lists a sample in its space group.", "No lower state came from starting with parallel or opposed spins."]}, "run_times": {"relaxation_and_ground_state": ["r²SCAN single point, 11 runs: from 1 s (4 atoms, 686 k-points, light settings) to 1.7 min (8 atoms, 432 k-points, spin-polarised, light settings) on 4 vCPUs, summing to 5.0 min.", "r²SCAN relaxation, 3 runs (4 atoms): from 28 s (686 k-points, spin-polarised, 4 steps) to 53 s (4,394 k-points, 3 steps) on 4 vCPUs, summing to 2.2 min.", "r²SCAN single point with band energies (4 atoms, 864 k-points, bands at 176 k-points): 7 s on 4 vCPUs (Intel Xeon Platinum 8488C).", "r²SCAN single point with density of states (4 atoms, 2,916 k-points): 6 s on 4 vCPUs (AMD EPYC).", "r²SCAN+SOC single point with density of states (4 atoms, 2,916 k-points): 11 s on 16 vCPUs (AMD EPYC).", "Together these used 32 vCPU-minutes."]}}